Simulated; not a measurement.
{"formula": "Ac3Nb2N5S2", "space_group": "I4/mmm", "property": "orbital make-up of the electronic states", "method": {"name": "r²SCAN, with Löwdin's projections of the states", "program": "our DFT code", "known_error": "In our tests on 61 crystals, our DFT code and VASP agreed within 0.05 eV on a centre and 1 point on a share nine times in ten, but another choice of orbitals often changes a share by 10 to 60% of itself, and typically moves a centre by 0.1 eV, or by 0.3 for an early metal's d and 0.7 for a metal's p."}, "notes": ["Our DFT code projects the states on free atoms' orbitals, made orthogonal by Löwdin's method, and our own script averages over energy, so counts and shares are approximate.", "A shell's centre is the mean energy of the middle 80% of its filled states, over all its element's atoms, and its marks are the means around their 10% and 90% points. Its count includes its share of the bonds, so a formally empty shell has one too.", "What a shell has below the lowest energy that is counted, as in the 2s bands of N, O and F, is left out, so its count can be short.", "Energies are from the valence-band top, and states are counted down to −12 eV. A shell may have gaps between its marks, so its centre is a mean and needn't be a level. Weight in a distant band can pull a mark far out, and the centre too.", "The shares of the highest filled and the lowest empty state are means over any states that are degenerate with them. Those within 0.3 eV can differ, since a flatter band nearby can outweigh that state.", "The rest of the states lies in shells that aren't named, such as most elements' outer s, or in no orbital, as between the atoms. Most metals' empty p shells aren't projected on, so their neighbours' counts and shares take in part of that weight.", "The d shell of Ac is wide enough to take in part of the neighbours' states, so its weight in the filled states can be too high.", "The f shell of Ac is empty in the free atom, so its count is mixed in from other states, and its weight in the filled states depends much on the projection.", "r²SCAN puts the empty f levels of Ac too low, so their share of the lowest empty states can be too high.", "The values leave out spin–orbit coupling."], "caution": "The crystal's structure or ground state is in some doubt; see the notes after the results.", "values": {"filled_shells": {"Ac 6d": {"electrons_per_atom": 1.3, "centre_eV": -3.07, "lower_mark_eV": -6.7, "upper_mark_eV": -1.4}, "Ac 5f": {"electrons_per_atom": 0.4, "centre_eV": -2.44, "lower_mark_eV": -6.3, "upper_mark_eV": -0.9}, "Nb 4d": {"electrons_per_atom": 2.8, "centre_eV": -3.89, "lower_mark_eV": -4.9, "upper_mark_eV": -2.1}, "N 2p": {"electrons_per_atom": 4.0, "centre_eV": -2.71, "lower_mark_eV": -4.7, "upper_mark_eV": -0.8}, "S 3p": {"electrons_per_atom": 4.5, "centre_eV": -2.28, "lower_mark_eV": -3.7, "upper_mark_eV": -1.1}}, "shares_within_0.3_eV_of_the_valence_band_top_percent": {"N 2p": 86, "Ac 6d": 5, "Ac 5f": 5, "S 3p": 2, "the rest": 2}, "shares_within_0.3_eV_of_the_conduction_band_bottom_percent": {"Nb 4d": 82, "Ac 6d": 8, "N 2p": 6, "Ac 5f": 3, "the rest": 1}, "shares_of_the_highest_filled_state_percent": {"N 2p": 89, "Ac 5f": 6, "Ac 6d": 4, "the rest": 1}, "shares_of_the_lowest_empty_state_percent": {"Nb 4d": 88, "Ac 6d": 11, "Ac 5f": 1}}, "structure": {"cell": {"a": 4.165, "c": 23.845}, "sites": [["Ac", "2a", 0, 0, 0], ["Ac", "4e", 0, 0, 0.1666], ["Nb", "4e", 0, 0, 0.4178], ["N", "2b", 0, 0, 0.5], ["N", "8g", 0, 0.5, 0.0905], ["S", "4e", 0, 0, 0.2993]], "relaxed_in": "r²SCAN", "starting_structure": "a calculated one from the Alexandria database"}, "ground_state": {"method": "r²SCAN", "program": "our DFT code", "energy_above_hull_meV_per_atom": 0, "magnetic_order": "none"}, "notes_on_the_results": {"notes": ["The remaining notes are on the crystal's structure and ground state.", "In r²SCAN, a gap as narrow as this crystal's is often half the real one, or less."]}, "run_times": {"this_property": ["Our DFT code, r²SCAN single point with density of states (12 atoms, 7×7×7 k-mesh, 14×14×14 k-mesh for the density of states): 51 s on 16 vCPUs (Intel Xeon)."]}}